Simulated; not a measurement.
{"title": "Ga (adatom) + Si (top layer) → Ga (top layer) + Si (adatom), on Si(001)-2×1, strained by +1.5% in its plane, with its path", "sort": "an adatom's exchange into the top layer", "process": "epitaxy on Si from the vapour, or its doping, pretreatment or contamination", "equation": "Ga (adatom) + Si (top layer) → Ga (top layer) + Si (adatom)", "surface": "Si(001)-2×1, strained by +1.5% in its plane: rows of dimers, eight to a cell. It is clean. Before the step it holds one adatom, in the lowest place that was found outside the top layer. The displaced atom ends wherever the lowest path that was found leaves it, which needn't be its own lowest place.", "series": [{"series": "an adatom's exchange into the top layer, as the dopant changes (crystal: Si; face: (001)-2×1; cover: none; strain: strained by +1.5% in its plane)", "what_changes": "the dopant", "here": "Ga"}, {"series": "an adatom's exchange into the top layer, as the strain changes (dopant: Ga; crystal: Si; face: (001)-2×1; cover: none)", "what_changes": "the strain", "here": "strained by +1.5% in its plane"}], "method": {"slab": "The slab has 7 atomic layers, and was built, before its strain, at the bulk's r²SCAN+rVV10 lattice constants. Its lowest two layers are held, as is the underside's ending of H. The top's reconstruction and cover were chosen, and weren't tested against others. For this record DFT relaxed all but the 64 held atoms of the slab's 145 (GaSi₁₁₂H₃₂), in a periodic cell of 15.61 by 15.61 Å at 90° (2.44 nm²) that is 22.5 Å high.", "dft": "Plane-wave PAW DFT in our DFT code, with a cutoff of 510 eV (around which the plane waves fade out), the single k-point (0.25, 0.25), Gaussian smearing of 0.02 eV and a dipole correction. Structures were converged on r²SCAN+rVV10's own forces, to 0.03 eV/Å unless a doubt says otherwise, by our optimiser, in which a learned potential only chooses the next point. Each energy is then a single point with a search for lower electronic states, magnetic ones included. The values in HSE06-D3(BJ), rev-vdW-DF2 and RPBE are such single points on r²SCAN+rVV10's structures, and not those methods' own minima or saddles. RPBE has no dispersion term, so can put a state that dispersion binds, as it does a large adsorbed molecule, far too high.", "search": "Paths were searched with the potential PET-MAD (PET-MAD-S 1.6, learned from r²SCAN without spin), with D3(BJ) added. It relaxed 30 chains of images to 5 given ends, and found 30 paths, repeats included. DFT's path ran on past the finished exchange, to an end that was little or no lower, and that tail is left out. 4 of the lowest paths were then tried in DFT. The record gives one that runs downhill from the gas if there is one, and otherwise the lowest, preferring those without side reactions. Each saddle has a negative curvature in DFT, and was followed down on both sides. A lower path, or another reaction altogether, may exist.", "zero_point_terms": "They are harmonic, from the vibrations of 6 atoms at and around the reacting bonds, with all the others held. Each is for r²SCAN+rVV10's own states, and needn't suit a method whose value is between others. ", "warnings": "The optimiser's points go through the program's interface for dynamics, which can warn of a trajectory's energy whenever the search jumps to an unrelated structure. A real change of electronic state at a given structure shows against its single point, and is then listed as a doubt."}, "known_errors": ["This sort of step hasn't been checked against measurements. Where 17 of our saddles' energies from the gas were set against experiments, mostly for small molecules on silicon and metals, r²SCAN+rVV10 was off by 0.38 eV on average (70% of their mean size), and too low in 16. On the same structures the error was 0.30 eV (55%) in rev-vdW-DF2, 0.28 eV (51%) in RPBE.", "In 94 random steps of this kind, a second search with two to four times the tries found a path more than 0.1 eV lower, or one with no barrier, in 6, where barriers averaged 1.0 eV. Six slower ones hadn't ended, and neither search can find a mechanism that wasn't among its routes.", "On our structures, mostly of non-metals, VASP's single points repeated 133 of r²SCAN+rVV10's barriers to 0.008 eV on average (1% of their mean size), and 159 reaction energies to 0.012 eV (1%). A finer k-mesh moved such values by under 0.01 eV on average (under 1%), and by 0.17 eV at most.", "Energies are electronic ones, extrapolated to no smearing, with no zero-point, thermal or entropy terms and no spin–orbit coupling. They hold for this slab and coverage, and the slab's size wasn't varied for this case."], "doubts": ["Some of these results are doubtful; see the notes after them."], "reacting_bonds": {"site_and_mechanism": "the Ga adatom takes a top Si atom's place, and pushes it out onto the surface"}, "outcome": "Three saddles were found on the path.", "values": [{"quantity": "barrier", "definition": "The energy of saddle 2 less that of the surface before the step. It's the path's largest rise from a minimum to a later saddle. In HSE06-D3(BJ), rev-vdW-DF2 and RPBE, another of the path's saddles or minima gives a larger value, which is the one given.", "eV": {"r²SCAN+rVV10": 1.29, "HSE06-D3(BJ)": 1.42, "rev-vdW-DF2": 1.35, "RPBE": 1.47}, "agreement": "The slab's 3 methods with dispersion span 0.13 eV, or 10% of r²SCAN+rVV10's value.", "zero_point_term_to_add_eV": {"r²SCAN+rVV10": -0.02}}, {"quantity": "reverse barrier", "definition": "The energy of saddle 2 less that of the path's end. It's the largest such rise on the way back from the path's end. In HSE06-D3(BJ), rev-vdW-DF2 and RPBE, another of the path's saddles or minima gives a larger value, which is the one given.", "eV": {"r²SCAN+rVV10": 0.87, "HSE06-D3(BJ)": 0.92, "rev-vdW-DF2": 0.82, "RPBE": 0.92}, "agreement": "The slab's 3 methods with dispersion span 0.10 eV, or 11% of r²SCAN+rVV10's value.", "zero_point_term_to_add_eV": {"r²SCAN+rVV10": -0.02}}, {"quantity": "reaction energy", "definition": "The energy of the path's end less that of the surface before the step. It's negative where the step releases energy. The product is the minimum in which this path ends, and may not be the lowest.", "eV": {"r²SCAN+rVV10": 0.42, "HSE06-D3(BJ)": 0.5, "rev-vdW-DF2": 0.54, "RPBE": 0.55}, "agreement": "The slab's 3 methods with dispersion agree on the sign, and span 0.12 eV, or 29% of r²SCAN+rVV10's value. RPBE, without dispersion, has the same sign as r²SCAN+rVV10.", "zero_point_term_to_add_eV": {"r²SCAN+rVV10": 0.0}}, {"quantity": "reaction energy to the lowest product found", "definition": "The same equation's energy, to the lowest product of a separate search over sites and conformers, which a learned potential proposed and DFT relaxed. No path to that product was calculated. This case's series take this value. In it Si12 is bonded to Si7, Si11 and Si23; Ga145 is bonded to Si24, Si28 and Si11.", "eV": {"r²SCAN+rVV10": -0.01, "HSE06-D3(BJ)": 0.05, "rev-vdW-DF2": 0.19, "RPBE": 0.23}, "agreement": "The slab's 3 methods with dispersion lie on both sides of zero, and span 0.20 eV."}], "rate_constants": {"about": "log₁₀ of rates in s⁻¹ over one saddle at one site, by harmonic transition-state theory. Each takes its method's energies, and r²SCAN+rVV10's quantum vibrations of the atoms that the zero-point terms cover, with those under 50 cm⁻¹ raised to that. The spread is that of the methods with dispersion. It isn't the whole error, since tunnelling, other paths, anharmonic motion and the other atoms' entropy are left out. None is given where a barrier is too low for the theory, or from a molecule that the method binds by under 3kT. They haven't been checked against measurements, and aren't rates of growth or etching.", "tables": [{"of": "From the surface before the step over saddle 2. In HSE06-D3(BJ) and rev-vdW-DF2 another saddle or minimum gives a larger rise, so there the step is probably slower.", "rates": [{"celsius": 400, "log10_per_second": {"r²SCAN+rVV10": 3.2, "HSE06-D3(BJ)": 3.5, "rev-vdW-DF2": 3.0, "RPBE": 2.0}, "spread_in_decades": 0.5}, {"celsius": 600, "log10_per_second": {"r²SCAN+rVV10": 5.4, "HSE06-D3(BJ)": 5.6, "rev-vdW-DF2": 5.3, "RPBE": 4.4}, "spread_in_decades": 0.3}, {"celsius": 800, "log10_per_second": {"r²SCAN+rVV10": 6.8, "HSE06-D3(BJ)": 7.0, "rev-vdW-DF2": 6.7, "RPBE": 6.0}, "spread_in_decades": 0.3}, {"celsius": 1000, "log10_per_second": {"r²SCAN+rVV10": 7.7, "HSE06-D3(BJ)": 7.9, "rev-vdW-DF2": 7.6, "RPBE": 7.1}, "spread_in_decades": 0.3}]}, {"of": "Backwards from the path's end over saddle 2. In HSE06-D3(BJ) and rev-vdW-DF2 another saddle or minimum gives a larger rise, so there the step is probably slower. ", "rates": [{"celsius": 400, "log10_per_second": {"r²SCAN+rVV10": 6.4, "HSE06-D3(BJ)": 7.3, "rev-vdW-DF2": 7.1, "RPBE": 6.2}, "spread_in_decades": 0.9}, {"celsius": 600, "log10_per_second": {"r²SCAN+rVV10": 7.9, "HSE06-D3(BJ)": 8.6, "rev-vdW-DF2": 8.4, "RPBE": 7.7}, "spread_in_decades": 0.7}, {"celsius": 800, "log10_per_second": {"r²SCAN+rVV10": 8.9, "HSE06-D3(BJ)": 9.4, "rev-vdW-DF2": 9.3, "RPBE": 8.7}, "spread_in_decades": 0.5}, {"celsius": 1000, "log10_per_second": {"r²SCAN+rVV10": 9.5, "HSE06-D3(BJ)": 10.0, "rev-vdW-DF2": 9.9, "RPBE": 9.4}, "spread_in_decades": 0.5}]}]}, "notes": ["Where two minima follow each other on the path, the saddle between them wasn't located. They can differ in conformation or in bonding.", "HSE06-D3(BJ)'s values are less sure, since the program warned of the surface before the step, saddle 1, saddle 2, saddle 3 and the path's end (dispersion reference change).", "rev-vdW-DF2's values are less sure, since the program warned of saddle 1 (unconfirmed state).", "RPBE's values are less sure, since the program warned of saddle 1 (unconfirmed state)."], "states": {"about": "All of these are r²SCAN+rVV10's, unless a key names another method. An atom's number is its place in the cell, and a bonded neighbour is any atom within about 1.3 times the sum of the covalent radii, which at a saddle can be a mere contact. Energies count from the surface before the step, with any arriving gas far away. An imaginary wavenumber is from DFT's curvature along a direction that the optimiser's model gave, so its size is a lower limit. Bader's charges are left out where their basins were doubtful, and on a slab with covalent bonds between like atoms, where their signs can mislead. Löwdin's are on another scale, and are too positive by the electrons that their orbitals miss, as their mean shows. Atoms' moments are Hirshfeld's. A slab's gap and edges are those of the whole thin slab at its k-points, surface states and underside included, so they aren't the material's own. Those points omit Γ, so they can overstate even the slab's gap, and serve only to compare states. The dipole is the whole cell's, and is positive where its positive end is on top.", "in_order": [{"state": "the surface before the step", "is": "a minimum", "energy_eV": 0.0, "bonded_neighbours_Å": {"Si8": "Si24 2.38, Si20 2.38, Si7 2.44, Ga145 2.51", "Ga145": "Si12 2.50, Si8 2.51, Si24 2.81"}, "loewdin_charges_e": {"Si8": 0.1, "Ga145": 0.19, "mean of all atoms": 0.04}, "moments_muB": {"cell": 1.0, "Si11": 0.53}, "gap_eV": {"r²SCAN+rVV10": 0.35, "HSE06-D3(BJ)": 0.68}, "band_edges_from_the_vacuum_eV": {"r²SCAN+rVV10": {"highest_filled": -5.04, "lowest_empty": -4.69}, "HSE06-D3(BJ)": {"highest_filled": -5.14, "lowest_empty": -4.47}}, "dipole_e_Å": -0.16}, {"state": "the path's start", "is": "a minimum", "energy_eV": 0.0}, {"state": "saddle 1", "is": "a saddle", "energy_eV": 1.25, "imaginary_wavenumber_per_cm": 152, "bonded_neighbours_Å": {"Si8": "Si20 2.36, Si24 2.38, Ga145 2.38", "Ga145": "Si8 2.38, Si7 2.51, Si12 2.62, Si24 2.86"}, "loewdin_charges_e": {"Si8": 0.0, "Ga145": 0.06, "mean of all atoms": 0.04}, "moments_muB": {"cell": 1.0, "Si4": 0.44, "Si15": 0.41, "Si16": -0.39, "Si3": -0.39}, "gap_eV": {"r²SCAN+rVV10": 0.11, "HSE06-D3(BJ)": 0.35}, "dipole_e_Å": -0.15, "other_bonds_since_the_reactants": "Si7–Ga145 formed, and Si7–Si8 parted"}, {"state": "intermediate 1", "is": "a minimum", "energy_eV": 0.64, "other_bonds_since_the_reactants": "Si7–Ga145 formed, and Si7–Si8 and Si12–Ga145 parted"}, {"state": "saddle 2", "is": "a saddle", "energy_eV": 1.29, "imaginary_wavenumber_per_cm": 140, "bonded_neighbours_Å": {"Si8": "Ga145 2.31, Si24 2.35", "Ga145": "Si8 2.31, Si7 2.38, Si20 2.65, Si24 2.99"}, "loewdin_charges_e": {"Si8": 0.05, "Ga145": 0.05, "mean of all atoms": 0.04}, "moments_muB": {"cell": 1.0, "Si16": 0.46, "Si15": -0.43, "Si3": 0.39}, "gap_eV": {"r²SCAN+rVV10": 0.39, "HSE06-D3(BJ)": 0.67}, "dipole_e_Å": -0.23, "other_bonds_since_the_reactants": "Si7–Ga145 and Si20–Ga145 formed, and Si7–Si8, Si8–Si20 and Si12–Ga145 parted"}, {"state": "intermediate 2", "is": "a minimum", "energy_eV": 0.56, "other_bonds_since_the_reactants": "Si7–Ga145, Si8–Si12 and Si20–Ga145 formed, and Si7–Si8, Si8–Si20 and Si12–Ga145 parted"}, {"state": "intermediate 3", "is": "a minimum", "energy_eV": 0.76, "other_bonds_since_the_reactants": "Si7–Ga145, Si8–Si12 and Si20–Ga145 formed, and Si7–Si8, Si8–Si20 and Si12–Ga145 parted"}, {"state": "saddle 3", "is": "a saddle", "energy_eV": 0.91, "imaginary_wavenumber_per_cm": 107, "bonded_neighbours_Å": {"Si8": "Si12 2.30, Si24 2.67, Si11 2.83, Ga145 2.56", "Ga145": "Si7 2.46, Si20 2.47, Si24 2.54, Si8 2.56"}, "loewdin_charges_e": {"Si8": 0.2, "Ga145": -0.04, "mean of all atoms": 0.04}, "moments_muB": {"cell": 1.0, "Si4": 0.4, "Si3": -0.38, "Si11": 0.36}, "gap_eV": {"r²SCAN+rVV10": 0.3, "HSE06-D3(BJ)": 0.57}, "dipole_e_Å": -0.22, "other_bonds_since_the_reactants": "Si7–Ga145, Si8–Si11, Si8–Si12 and Si20–Ga145 formed, and Si7–Si8, Si8–Si20 and Si12–Ga145 parted"}, {"state": "the path's end", "is": "a minimum", "energy_eV": 0.42, "bonded_neighbours_Å": {"Si8": "Si12 2.29, Si11 2.32", "Ga145": "Si24 2.39, Si7 2.40, Si20 2.43"}, "loewdin_charges_e": {"Si8": 0.11, "Ga145": 0.03, "mean of all atoms": 0.04}, "moments_muB": {"cell": 1.0, "Si7": 0.56}, "gap_eV": {"r²SCAN+rVV10": 0.38, "HSE06-D3(BJ)": 0.73}, "dipole_e_Å": -0.19, "other_bonds_since_the_reactants": "Si7–Ga145, Si8–Si11, Si8–Si12 and Si20–Ga145 formed, and Si7–Si8, Si8–Si20, Si8–Si24, Si8–Ga145 and Si12–Ga145 parted"}]}, "structures": {"about": "Positions in Å of the reacting groups and the atoms that hold them, with the vacuum along +z. The slab is periodic in its plane, so two bonded atoms may be printed a cell apart. The minima and saddles are r²SCAN+rVV10's.", "the path's start": "Si7 8.40 3.95 15.21; Si8 10.79 3.94 14.70; Si11 8.54 7.73 14.75; Si12 10.93 7.72 14.79; Si20 11.59 1.91 13.75; Si24 11.55 5.84 13.48; Ga145 11.37 5.77 16.29", "saddle 1": "Si7 8.01 4.11 15.23; Si8 11.92 3.96 15.03; Si11 8.65 7.75 14.37; Si12 10.90 7.56 14.93; Si20 11.65 2.02 13.72; Si24 11.62 5.77 13.52; Ga145 10.13 5.26 15.92", "saddle 2": "Si7 7.83 3.82 15.26; Si8 12.32 4.81 15.58; Si11 8.87 7.66 14.45; Si12 11.13 7.74 15.06; Si20 11.62 2.18 13.83; Si24 11.68 5.93 13.62; Ga145 10.21 3.91 15.27", "saddle 3": "Si7 8.10 3.86 15.21; Si8 10.83 6.22 16.09; Si11 8.74 7.56 14.73; Si12 11.09 7.93 14.57; Si20 11.59 2.06 13.76; Si24 11.60 5.93 13.55; Ga145 10.52 4.02 14.82", "the path's end": "Si7 8.30 3.88 14.88; Si8 9.97 6.75 16.45; Si11 8.50 7.71 14.93; Si12 11.09 7.90 14.81; Si20 11.64 2.00 13.77; Si24 11.68 5.97 13.67; Ga145 10.69 4.04 14.68"}, "notes_on_the_results": {"doubts": ["In at least one state a bare dimer is flat, with opposed spins, where the clean face's are buckled. ", "The program warned of the lowest product in HSE06-D3(BJ) (dispersion reference change).", "The single point of the path's start has a force of 0.11 eV/Å, where the run that made its structure had 0.01.", "The program warned of the electronic state or energy of saddle 1 (unconfirmed state)."]}, "run_times": ["relaxations with the learned potential PET-MAD and D3(BJ), 5 runs (145 atoms): 66 to 166 s each on 8 vCPUs (AMD EPYC, Intel Xeon).", "r²SCAN+rVV10 relaxation in our DFT code, with the learned potential PET-MAD choosing the steps, 7 runs (145 atoms): 286 to 1,207 s each on 16 vCPUs (AMD EPYC).", "r²SCAN+rVV10 single point in our DFT code, with a search for lower electronic states, 15 runs (145 atoms): 173 to 805 s each on 16 vCPUs (AMD EPYC).", "search for the step's paths with the learned potential PET-MAD and D3(BJ) (145 atoms): 5,478 s on 16 vCPUs (AMD EPYC).", "r²SCAN+rVV10 search for saddles and their ends in our DFT code, with the learned potential PET-MAD choosing the steps (145 atoms): 19,957 s on 16 vCPUs (AMD EPYC).", "rev-vdW-DF2 single point in our DFT code, with a search for lower electronic states, 2 runs (145 atoms): 148 to 164 s each on 16 vCPUs (AMD EPYC).", "RPBE single point in our DFT code, with a search for lower electronic states, 2 runs (145 atoms): 99 to 128 s each on 16 vCPUs (AMD EPYC).", "HSE06-D3(BJ) single point in our DFT code, with a search for lower electronic states, 2 runs (145 atoms): 19 to 20 s each on one H200.", "rev-vdW-DF2 single points on 4 structures in our DFT code, with a search for lower electronic states (145 atoms): 1,282 s on 16 vCPUs (AMD EPYC).", "RPBE single points on 4 structures in our DFT code, with a search for lower electronic states (145 atoms): 1,005 s on 16 vCPUs (AMD EPYC).", "HSE06-D3(BJ) single points on 4 structures in our DFT code, with a search for lower electronic states (145 atoms): 85 s on one H200.", "r²SCAN+rVV10 force constants by finite differences in our DFT code, 5 runs (145 atoms): 1,195 to 1,987 s each on 16 vCPUs (AMD EPYC)."]}